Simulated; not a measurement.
{"formula": "YAgAu", "space_group": "Cmcm", "property": "orbital make-up of the electronic states", "method": {"name": "r²SCAN, with Löwdin's projections of the states", "program": "our DFT code", "known_error": "In our tests on 61 crystals, our DFT code and VASP agreed within 0.05 eV on a centre and 1 point on a share nine times in ten, but another choice of orbitals often changes a share by 10 to 60% of itself, and typically moves a centre by 0.1 eV, or by 0.3 for an early metal's d and 0.7 for a metal's p."}, "notes": ["Our DFT code projects the states on free atoms' orbitals, made orthogonal by Löwdin's method, and our own script averages over energy, so counts and shares are approximate.", "A shell's centre is the mean energy of the middle 80% of its filled states, over all its element's atoms, and its marks are the means around their 10% and 90% points. Its count includes its share of the bonds, so a formally empty shell has one too.", "Energies are from the Fermi level, and states are counted down to −12 eV, or −17 for Y 4d. A shell may have gaps between its marks, so its centre is a mean and needn't be a level. Weight in a distant band can pull a mark far out, and the centre too.", "Densities of states are of both spins, and are converged to about 5%, except beside narrow peaks and in dips. Those at the Fermi level are averaged over about 0.1 eV, so beside a steep edge they take in its tail.", "The d shell of Y is wide enough to take in part of the neighbours' states, so its weight in the filled states and at the Fermi level can be too high.", "These states are calculated without spin–orbit coupling, which would split Au 5d."], "caution": "Some of these results are doubtful; see the notes after them.", "values": {"filled_shells": {"Y 4d": {"electrons_per_atom": 2.3, "centre_eV": -2.64, "lower_mark_eV": -5.9, "upper_mark_eV": -0.4}, "Ag 4d": {"electrons_per_atom": 9.8, "centre_eV": -5.16, "lower_mark_eV": -6.0, "upper_mark_eV": -4.1}, "Au 5d": {"electrons_per_atom": 9.6, "centre_eV": -4.95, "lower_mark_eV": -5.9, "upper_mark_eV": -4.0}}, "states_at_the_fermi_level_per_eV_per_atom": 0.36, "mean_states_per_eV_per_atom_in_ranges_from_the_fermi_level": {"−1.5 to 0 eV": 0.38, "−0.3 to 0 eV": 0.35, "0 to 0.3 eV": 0.36, "0 to 1.5 eV": 0.4}, "shares_at_the_fermi_level_percent": {"Y 4d": 55, "Au 5d": 3, "Ag 4d": 2, "the rest": 40}, "states_at_the_fermi_level_per_eV_per_atom_of_its_element": {"Y 4d": 0.6, "Ag 4d": 0.022, "Au 5d": 0.033}}, "structure": {"cell": {"a": 5.253, "b": 9.096, "c": 5.285}, "sites": [["Y", "4c", 0, 0.2404, 0.25], ["Ag", "4c", 0, 0.5704, 0.25], ["Au", "4c", 0, 0.9053, 0.25]], "relaxed_in": "r²SCAN", "starting_structure": "a calculated one from the Open Quantum Materials Database"}, "ground_state": {"method": "r²SCAN", "program": "our DFT code", "energy_above_hull_meV_per_atom": 0, "magnetic_order": "none"}, "notes_on_the_results": {"notes": ["Within 1.5 eV of the Fermi level the density of states, per eV and atom and averaged over about 0.1 eV, is highest (0.83) at +1.35 eV. Within 1.5 eV of the Fermi level it is lowest (0.20) at +0.65 eV.", "The rest of the states lies in shells that aren't named, such as most elements' outer s, or in no orbital, as between the atoms. At the Fermi level it is so large that the named shells are a poor description. Most metals' empty p shells aren't projected on, so their neighbours' counts and shares take in part of that weight."]}, "run_times": {"this_property": ["Our DFT code, r²SCAN single point with density of states (6 atoms, 448 k-points, 2,925-point k-mesh for the density of states): 11 s on 16 vCPUs (AMD EPYC)."]}}